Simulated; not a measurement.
{"series": "Ions by the loss of X from ZnX2, in the gas", "what_changes": "the ligand X", "about": "These values are gathered from the members' own records, and the series may have further members that aren't given here. A pair of members is compared in the methods that have both. The methods disagree on it if two put it in opposite orders, each by more than any stated margin, and it's otherwise too close to tell if one is within that margin. Signs are counted likewise. A percentage is null where the mean size is within the margin. Agreement between methods doesn't show that they're right.", "quantities": [{"quantity": "the threshold at 0 K of dissociative attachment, with the electron on what is lost, in eV", "methods_and_checks": ["A threshold is the least energy that an electron has to bring for the parts at rest, with no barrier or resonance calculated, and a negative one means that the step gives out energy. Single points in PySCF, in a triple-zeta basis with diffuse functions (quadruple zeta for CCSD(T)), on ωB97X-D3(BJ) structures, with a shared spin–orbit shift and, unless the value is vertical, zero-point energy. A member may never have been made. Each ion has the lowest form that any start reached. Other isomers weren't searched for, and may lie lower. Thresholds of attachment aren't checked against measurements."], "members": [{"member": "e⁻ + ZnCp2 → ZnCp + Cp⁻ (X = Cp)", "ωB97M-V": 0.72, "PBE0-D3(BJ)": 0.71, "r²SCAN-D4": 0.7, "B2GP-PLYP-D3(BJ)": 0.72}, {"member": "e⁻ + Zn(MeCp)2 → Zn(MeCp) + MeCp⁻ (X = MeCp, methylcyclopentadienyl)", "ωB97M-V": 0.9, "PBE0-D3(BJ)": 0.88, "r²SCAN-D4": 0.85, "B2GP-PLYP-D3(BJ)": 0.91}, {"member": "e⁻ + Zn(EtCp)2 → Zn(EtCp) + EtCp⁻ (X = EtCp, ethylcyclopentadienyl)", "ωB97M-V": 0.88, "PBE0-D3(BJ)": 0.86, "r²SCAN-D4": 0.81, "B2GP-PLYP-D3(BJ)": 0.88}, {"member": "e⁻ + Zn(allyl)2 → Zn(allyl) + allyl⁻ (X = allyl, allyl)", "ωB97M-V": 1.87, "PBE0-D3(BJ)": 1.79, "r²SCAN-D4": 1.72, "B2GP-PLYP-D3(BJ)": 1.86, "CCSD(T)": 2.03}, {"member": "e⁻ + ZnH2 → ZnH + H⁻ (X = H)", "ωB97M-V": 2.62, "PBE0-D3(BJ)": 2.62, "r²SCAN-D4": 2.59, "B2GP-PLYP-D3(BJ)": 2.75, "CCSD(T)": 2.66}, {"member": "e⁻ + ZnMe2 → ZnMe + CH3⁻ (X = Me)", "ωB97M-V": 3.13, "PBE0-D3(BJ)": 3.12, "r²SCAN-D4": 3.07, "B2GP-PLYP-D3(BJ)": 3.13, "CCSD(T)": 3.18}, {"member": "e⁻ + ZnEt2 → ZnEt + C2H5⁻ (X = Et)", "ωB97M-V": 3.05, "PBE0-D3(BJ)": 3.04, "r²SCAN-D4": 2.99, "B2GP-PLYP-D3(BJ)": 3.07, "CCSD(T)": 3.14}, {"member": "e⁻ + Zn(iPr)2 → Zn(iPr) + iPr⁻ (X = iPr, isopropyl)", "ωB97M-V": 2.81, "PBE0-D3(BJ)": 2.76, "r²SCAN-D4": 2.67, "B2GP-PLYP-D3(BJ)": 2.82, "CCSD(T)": 2.92}, {"member": "e⁻ + Zn(tBu)2 → Zn(tBu) + tBu⁻ (X = tBu, tert-butyl)", "ωB97M-V": 2.52, "PBE0-D3(BJ)": 2.42, "r²SCAN-D4": 2.31, "B2GP-PLYP-D3(BJ)": 2.5}, {"member": "e⁻ + Zn(CF3)2 → Zn(CF3) + CF3⁻ (X = CF3, trifluoromethyl)", "ωB97M-V": 1.27, "PBE0-D3(BJ)": 1.35, "r²SCAN-D4": 1.3, "B2GP-PLYP-D3(BJ)": 1.31}, {"member": "e⁻ + Zn(vinyl)2 → Zn(vinyl) + C2H3⁻ (X = vinyl, vinyl)", "ωB97M-V": 2.83, "PBE0-D3(BJ)": 2.86, "r²SCAN-D4": 2.81, "B2GP-PLYP-D3(BJ)": 2.9, "CCSD(T)": 2.96}, {"member": "e⁻ + ZnPh2 → ZnPh + Ph⁻ (X = Ph)", "ωB97M-V": 2.45, "PBE0-D3(BJ)": 2.5, "r²SCAN-D4": 2.45, "B2GP-PLYP-D3(BJ)": 2.54}, {"member": "e⁻ + Zn(SiH3)2 → Zn(SiH3) + SiH3⁻ (X = SiH3, silyl)", "ωB97M-V": 1.44, "PBE0-D3(BJ)": 1.43, "r²SCAN-D4": 1.42, "B2GP-PLYP-D3(BJ)": 1.54, "CCSD(T)": 1.52}, {"member": "e⁻ + Zn(SiMe3)2 → Zn(SiMe3) + SiMe3⁻ (X = SiMe3, trimethylsilyl)", "ωB97M-V": 1.85, "PBE0-D3(BJ)": 1.86, "r²SCAN-D4": 1.83, "B2GP-PLYP-D3(BJ)": 1.89}, {"member": "e⁻ + ZnF2 → ZnF + F⁻ (X = F)", "ωB97M-V": 1.78, "PBE0-D3(BJ)": 1.74, "r²SCAN-D4": 1.79, "B2GP-PLYP-D3(BJ)": 1.73, "CCSD(T)": 1.91}, {"member": "e⁻ + ZnCl2 → ZnCl + Cl⁻ (X = Cl)", "ωB97M-V": 0.82, "PBE0-D3(BJ)": 0.8, "r²SCAN-D4": 0.79, "B2GP-PLYP-D3(BJ)": 0.8, "CCSD(T)": 0.95}, {"member": "e⁻ + ZnBr2 → ZnBr + Br⁻ (X = Br)", "ωB97M-V": 0.54, "PBE0-D3(BJ)": 0.52, "r²SCAN-D4": 0.5, "B2GP-PLYP-D3(BJ)": 0.54, "CCSD(T)": 0.64}, {"member": "e⁻ + ZnI2 → ZnI + I⁻ (X = I)", "ωB97M-V": 0.2, "PBE0-D3(BJ)": 0.2, "r²SCAN-D4": 0.17, "B2GP-PLYP-D3(BJ)": 0.24, "CCSD(T)": 0.28}, {"member": "e⁻ + Zn(NCO)2 → Zn(NCO) + NCO⁻ (X = NCO, isocyanato)", "ωB97M-V": 0.91, "PBE0-D3(BJ)": 0.91, "r²SCAN-D4": 0.9, "B2GP-PLYP-D3(BJ)": 0.89, "CCSD(T)": 1.01}, {"member": "e⁻ + Zn(NH2)2 → Zn(NH2) + NH2⁻ (X = NH2, amido)", "ωB97M-V": 2.98, "PBE0-D3(BJ)": 2.95, "r²SCAN-D4": 2.91, "B2GP-PLYP-D3(BJ)": 2.95, "CCSD(T)": 3.06}, {"member": "e⁻ + Zn(NHMe)2 → Zn(NHMe) + NHMe⁻ (X = NHMe, methylamido)", "ωB97M-V": 2.88, "PBE0-D3(BJ)": 2.83, "r²SCAN-D4": 2.76, "B2GP-PLYP-D3(BJ)": 2.89, "CCSD(T)": 3.03}, {"member": "e⁻ + Zn(NHtBu)2 → Zn(NHtBu) + NHtBu⁻ (X = NHtBu, tert-butylamido)", "ωB97M-V": 2.7, "PBE0-D3(BJ)": 2.65, "r²SCAN-D4": 2.56, "B2GP-PLYP-D3(BJ)": 2.7}, {"member": "e⁻ + Zn(NMe2)2 → Zn(NMe2) + NMe2⁻ (X = NMe2, dimethylamido)", "ωB97M-V": 2.5, "PBE0-D3(BJ)": 2.41, "r²SCAN-D4": 2.33, "B2GP-PLYP-D3(BJ)": 2.52}, {"member": "e⁻ + Zn(NEtMe)2 → Zn(NEtMe) + NEtMe⁻ (X = NEtMe, ethylmethylamido)", "ωB97M-V": 2.49, "PBE0-D3(BJ)": 2.41, "r²SCAN-D4": 2.33, "B2GP-PLYP-D3(BJ)": 2.5}, {"member": "e⁻ + Zn(NEt2)2 → Zn(NEt2) + NEt2⁻ (X = NEt2, diethylamido)", "ωB97M-V": 2.49, "PBE0-D3(BJ)": 2.42, "r²SCAN-D4": 2.33, "B2GP-PLYP-D3(BJ)": 2.5}, {"member": "e⁻ + Zn(OH)2 → Zn(OH) + OH⁻ (X = OH, hydroxo)", "ωB97M-V": 2.49, "PBE0-D3(BJ)": 2.47, "r²SCAN-D4": 2.47, "B2GP-PLYP-D3(BJ)": 2.45, "CCSD(T)": 2.57}, {"member": "e⁻ + Zn(OMe)2 → Zn(OMe) + OCH3⁻ (X = OMe, methoxo)", "ωB97M-V": 2.02, "PBE0-D3(BJ)": 1.92, "r²SCAN-D4": 1.91, "B2GP-PLYP-D3(BJ)": 2.04, "CCSD(T)": 2.17}, {"member": "e⁻ + Zn(OEt)2 → Zn(OEt) + OEt⁻ (X = OEt, ethoxo)", "ωB97M-V": 1.97, "PBE0-D3(BJ)": 1.87, "r²SCAN-D4": 1.85, "B2GP-PLYP-D3(BJ)": 1.96}, {"member": "e⁻ + Zn(OiPr)2 → Zn(OiPr) + OiPr⁻ (X = OiPr, isopropoxo)", "ωB97M-V": 1.92, "PBE0-D3(BJ)": 1.85, "r²SCAN-D4": 1.81, "B2GP-PLYP-D3(BJ)": 1.93}, {"member": "e⁻ + Zn(OtBu)2 → Zn(OtBu) + OtBu⁻ (X = OtBu, tert-butoxo)", "ωB97M-V": 1.93, "PBE0-D3(BJ)": 1.86, "r²SCAN-D4": 1.82, "B2GP-PLYP-D3(BJ)": 1.94}, {"member": "e⁻ + Zn(OSiMe3)2 → Zn(OSiMe3) + OSiMe3⁻ (X = OSiMe3, trimethylsiloxo)", "ωB97M-V": 1.53, "PBE0-D3(BJ)": 1.52, "r²SCAN-D4": 1.48, "B2GP-PLYP-D3(BJ)": 1.55}, {"member": "e⁻ + Zn(SH)2 → Zn(SH) + SH⁻ (X = SH, sulfanyl)", "ωB97M-V": 1.33, "PBE0-D3(BJ)": 1.33, "r²SCAN-D4": 1.31, "B2GP-PLYP-D3(BJ)": 1.34, "CCSD(T)": 1.41}, {"member": "e⁻ + Zn(SMe)2 → Zn(SMe) + SMe⁻ (X = SMe, methanethiolato)", "ωB97M-V": 1.49, "PBE0-D3(BJ)": 1.51, "r²SCAN-D4": 1.5, "B2GP-PLYP-D3(BJ)": 1.52, "CCSD(T)": 1.58}, {"member": "e⁻ + Zn(O2CH)2 → Zn(O2CH) + O2CH⁻ (X = O2CH, formato)", "ωB97M-V": 1.05, "PBE0-D3(BJ)": 0.95, "r²SCAN-D4": 0.97, "B2GP-PLYP-D3(BJ)": 1.0, "CCSD(T)": 1.24}, {"member": "e⁻ + Zn(OAc)2 → Zn(OAc) + OAc⁻ (X = OAc, acetato)", "ωB97M-V": 1.29, "PBE0-D3(BJ)": 1.2, "r²SCAN-D4": 1.22, "B2GP-PLYP-D3(BJ)": 1.24}, {"member": "e⁻ + Zn(acac)2 → Zn(acac) + acac⁻ (X = acac, acetylacetonato)", "ωB97M-V": 1.57, "PBE0-D3(BJ)": 1.5, "r²SCAN-D4": 1.49, "B2GP-PLYP-D3(BJ)": 1.59}, {"member": "e⁻ + Zn(Me-amd)2 → Zn(Me-amd) + Me-amd⁻ (X = Me-amd, N,N'-dimethylacetamidinato)", "ωB97M-V": 2.02, "PBE0-D3(BJ)": 2.0, "r²SCAN-D4": 1.92, "B2GP-PLYP-D3(BJ)": 2.05}, {"member": "e⁻ + Zn(dmae)2 → Zn(dmae) + dmae⁻ (X = dmae, 2-dimethylaminoethoxo)", "ωB97M-V": 2.53, "PBE0-D3(BJ)": 2.41, "r²SCAN-D4": 2.35, "B2GP-PLYP-D3(BJ)": 2.56}, {"member": "e⁻ + Zn(dmp)2 → Zn(dmp) + dmp⁻ (X = dmp, 3-dimethylaminopropyl)", "ωB97M-V": 3.35, "PBE0-D3(BJ)": 3.3, "r²SCAN-D4": 3.21, "B2GP-PLYP-D3(BJ)": 3.38}], "agreement": {"margin": 0.05, "all methods": {"on_each_member's_sign": {"agree": 39, "disagree": 0}, "on_each_pair's_order": {"agree": 685, "disagree": 5, "too_close_to_tell": 51}}, "PBE0-D3(BJ) against ωB97M-V": {"on_each_member's_sign": {"agree": 39, "disagree": 0}, "on_each_pair's_order": {"agree": 694, "disagree": 2, "too_close_to_tell": 45}, "mean_difference": -0.0356, "mean_absolute_difference_as_percent_of_the_mean_size": 2.4, "mean_absolute_difference_in_changes_between_members_as_percent_of_their_mean_size": 5.5}, "r²SCAN-D4 against ωB97M-V": {"on_each_member's_sign": {"agree": 39, "disagree": 0}, "on_each_pair's_order": {"agree": 691, "disagree": 3, "too_close_to_tell": 47}, "mean_difference": -0.0749, "mean_absolute_difference_as_percent_of_the_mean_size": 4.0, "mean_absolute_difference_in_changes_between_members_as_percent_of_their_mean_size": 7.5}, "B2GP-PLYP-D3(BJ) against ωB97M-V": {"on_each_member's_sign": {"agree": 39, "disagree": 0}, "on_each_pair's_order": {"agree": 695, "disagree": 0, "too_close_to_tell": 46}, "mean_difference": 0.0131, "mean_absolute_difference_as_percent_of_the_mean_size": 1.5, "mean_absolute_difference_in_changes_between_members_as_percent_of_their_mean_size": 4.3}, "CCSD(T) against ωB97M-V": {"on_each_member's_sign": {"agree": 19, "disagree": 0}, "on_each_pair's_order": {"agree": 166, "disagree": 0, "too_close_to_tell": 5}, "mean_difference": 0.106, "mean_absolute_difference_as_percent_of_the_mean_size": 5.6, "mean_absolute_difference_in_changes_between_members_as_percent_of_their_mean_size": 4.0}}}, {"quantity": "the threshold at 0 K of dissociative ionisation, in eV", "methods_and_checks": ["A threshold is the least energy that an electron has to bring for the parts at rest, with no barrier or resonance calculated, and a negative one means that the step gives out energy. Single points in PySCF, in a triple-zeta basis with diffuse functions (quadruple zeta for CCSD(T)), on ωB97X-D3(BJ) structures, with a shared spin–orbit shift and, unless the value is vertical, zero-point energy. A member may never have been made. Each ion has the lowest form that any start reached. Other isomers weren't searched for, and may lie lower. The check that follows covers only the members that are marked as within it. On 16 measured thresholds of dissociative ionisation (of halomethanes, three hydrides and three carbonyls), ωB97M-V is off by a mean of 0.25 eV (2.1%), which passes the limit of 3% that was set beforehand, as do its trends."], "members": [{"member": "e⁻ + ZnCp2 → ZnCp⁺ + Cp + 2 e⁻ (X = Cp)", "ωB97M-V": 9.97, "PBE0-D3(BJ)": 9.99, "r²SCAN-D4": 10.12, "B2GP-PLYP-D3(BJ)": 10.09}, {"member": "e⁻ + Zn(MeCp)2 → Zn(MeCp)⁺ + MeCp + 2 e⁻ (X = MeCp, methylcyclopentadienyl)", "ωB97M-V": 9.84, "PBE0-D3(BJ)": 9.83, "r²SCAN-D4": 9.94, "B2GP-PLYP-D3(BJ)": 9.97}, {"member": "e⁻ + Zn(EtCp)2 → Zn(EtCp)⁺ + EtCp + 2 e⁻ (X = EtCp, ethylcyclopentadienyl)", "note": "The methods disagree on the form of Zn(EtCp)⁺: another is lower in PBE0-D3(BJ), r²SCAN-D4 and B2GP-PLYP-D3(BJ), by up to 0.25 eV.", "ωB97M-V": 9.83, "PBE0-D3(BJ)": 9.82, "r²SCAN-D4": 9.91, "B2GP-PLYP-D3(BJ)": 9.96}, {"member": "e⁻ + Zn(allyl)2 → Zn(allyl)⁺ + allyl + 2 e⁻ (X = allyl, allyl)", "ωB97M-V": 9.36, "PBE0-D3(BJ)": 9.15, "r²SCAN-D4": 9.1, "B2GP-PLYP-D3(BJ)": 9.22, "CCSD(T)": 9.46}, {"member": "e⁻ + ZnH2 → ZnH⁺ + H + 2 e⁻ (X = H)", "ωB97M-V": 11.2, "PBE0-D3(BJ)": 11.13, "r²SCAN-D4": 11.38, "B2GP-PLYP-D3(BJ)": 11.12, "CCSD(T)": 11.19}, {"member": "e⁻ + ZnMe2 → ZnMe⁺ + CH3 + 2 e⁻ (X = Me)", "ωB97M-V": 10.43, "PBE0-D3(BJ)": 10.35, "r²SCAN-D4": 10.38, "B2GP-PLYP-D3(BJ)": 10.31, "CCSD(T)": 10.47}, {"member": "e⁻ + ZnEt2 → ZnEt⁺ + C2H5 + 2 e⁻ (X = Et)", "ωB97M-V": 9.78, "PBE0-D3(BJ)": 9.64, "r²SCAN-D4": 9.64, "B2GP-PLYP-D3(BJ)": 9.66, "CCSD(T)": 9.88}, {"member": "e⁻ + Zn(iPr)2 → Zn(iPr)⁺ + iPr + 2 e⁻ (X = iPr, isopropyl)", "ωB97M-V": 9.28, "PBE0-D3(BJ)": 9.1, "r²SCAN-D4": 9.08, "B2GP-PLYP-D3(BJ)": 9.17, "CCSD(T)": 9.45}, {"member": "e⁻ + Zn(tBu)2 → Zn(tBu)⁺ + tBu + 2 e⁻ (X = tBu, tert-butyl)", "ωB97M-V": 8.98, "PBE0-D3(BJ)": 8.75, "r²SCAN-D4": 8.72, "B2GP-PLYP-D3(BJ)": 8.89}, {"member": "e⁻ + Zn(CF3)2 → Zn(CF3)⁺ + CF3 + 2 e⁻ (X = CF3, trifluoromethyl)", "ωB97M-V": 11.31, "PBE0-D3(BJ)": 11.02, "r²SCAN-D4": 11.06, "B2GP-PLYP-D3(BJ)": 11.19}, {"member": "e⁻ + ZnPh2 → ZnPh⁺ + Ph + 2 e⁻ (X = Ph)", "ωB97M-V": 10.68, "PBE0-D3(BJ)": 10.51, "r²SCAN-D4": 10.48, "B2GP-PLYP-D3(BJ)": 10.66}, {"member": "e⁻ + Zn(SiH3)2 → Zn(SiH3)⁺ + SiH3 + 2 e⁻ (X = SiH3, silyl)", "ωB97M-V": 9.68, "PBE0-D3(BJ)": 9.65, "r²SCAN-D4": 9.73, "B2GP-PLYP-D3(BJ)": 9.56, "CCSD(T)": 9.72}, {"member": "e⁻ + Zn(SiMe3)2 → Zn(SiMe3)⁺ + SiMe3 + 2 e⁻ (X = SiMe3, trimethylsilyl)", "ωB97M-V": 8.64, "PBE0-D3(BJ)": 8.51, "r²SCAN-D4": 8.57, "B2GP-PLYP-D3(BJ)": 8.53}, {"member": "e⁻ + ZnF2 → ZnF⁺ + F + 2 e⁻ (X = F)", "ωB97M-V": 14.5, "PBE0-D3(BJ)": 14.46, "r²SCAN-D4": 14.74, "B2GP-PLYP-D3(BJ)": 14.52, "CCSD(T)": 14.59}, {"member": "e⁻ + ZnCl2 → ZnCl⁺ + Cl + 2 e⁻ (X = Cl)", "ωB97M-V": 13.28, "PBE0-D3(BJ)": 13.29, "r²SCAN-D4": 13.49, "B2GP-PLYP-D3(BJ)": 13.23, "CCSD(T)": 13.34}, {"member": "e⁻ + ZnBr2 → ZnBr⁺ + Br + 2 e⁻ (X = Br)", "ωB97M-V": 12.42, "PBE0-D3(BJ)": 12.51, "r²SCAN-D4": 12.71, "B2GP-PLYP-D3(BJ)": 12.44, "CCSD(T)": 12.54}, {"member": "e⁻ + ZnI2 → ZnI⁺ + I + 2 e⁻ (X = I)", "ωB97M-V": 11.41, "PBE0-D3(BJ)": 11.52, "r²SCAN-D4": 11.67, "B2GP-PLYP-D3(BJ)": 11.43, "CCSD(T)": 11.47}, {"member": "e⁻ + Zn(NCO)2 → Zn(NCO)⁺ + NCO + 2 e⁻ (X = NCO, isocyanato)", "ωB97M-V": 13.26, "PBE0-D3(BJ)": 13.25, "r²SCAN-D4": 13.28, "B2GP-PLYP-D3(BJ)": 13.39, "CCSD(T)": 13.46}, {"member": "e⁻ + Zn(NH2)2 → Zn(NH2)⁺ + NH2 + 2 e⁻ (X = NH2, amido)", "ωB97M-V": 11.62, "PBE0-D3(BJ)": 11.51, "r²SCAN-D4": 11.59, "B2GP-PLYP-D3(BJ)": 11.55, "CCSD(T)": 11.7}, {"member": "e⁻ + Zn(NHMe)2 → Zn(NHMe)⁺ + NHMe + 2 e⁻ (X = NHMe, methylamido)", "note": "In ωB97M-V the form found of Zn(NHMe)⁺ lies 1.17 eV above Zn and NHMe⁺ (rearranged), so it's at best metastable, and a loose complex of those would be lower. The triplet of Zn(NHMe)⁺ lies too close to its singlet to be sure of its spin. In the reference determinant of CCSD(T), Zn(NHMe)⁺ is a mixture of spins (⟨S²⟩ is 0.52, against 0.00 for a pure singlet), which makes CCSD(T) less sure.", "ωB97M-V": 10.99, "PBE0-D3(BJ)": 10.73, "r²SCAN-D4": 10.69, "B2GP-PLYP-D3(BJ)": 10.88, "CCSD(T)": 11.18}, {"member": "e⁻ + Zn(NHtBu)2 → Zn(NHtBu)⁺ + NHtBu + 2 e⁻ (X = NHtBu, tert-butylamido)", "note": "In ωB97M-V the form found of Zn(NHtBu)⁺ lies 1.75 eV above Zn and NHtBu⁺ (rearranged), so it's at best metastable, and a loose complex of those would be lower.", "ωB97M-V": 10.83, "PBE0-D3(BJ)": 10.58, "r²SCAN-D4": 10.57, "B2GP-PLYP-D3(BJ)": 10.74}, {"member": "e⁻ + Zn(NMe2)2 → Zn(NMe2)⁺ + NMe2 + 2 e⁻ (X = NMe2, dimethylamido)", "note": "In ωB97M-V the form found of Zn(NMe2)⁺ lies 1.19 eV above Zn and NMe2⁺ (rearranged), so it's at best metastable, and a loose complex of those would be lower.", "ωB97M-V": 10.24, "PBE0-D3(BJ)": 9.95, "r²SCAN-D4": 9.89, "B2GP-PLYP-D3(BJ)": 10.23}, {"member": "e⁻ + Zn(NEtMe)2 → Zn(NEtMe)⁺ + NEtMe + 2 e⁻ (X = NEtMe, ethylmethylamido)", "note": "In ωB97M-V the form found of Zn(NEtMe)⁺ lies 1.65 eV above Zn and NEtMe⁺ (rearranged), so it's at best metastable, and a loose complex of those would be lower.", "ωB97M-V": 10.23, "PBE0-D3(BJ)": 9.94, "r²SCAN-D4": 9.89, "B2GP-PLYP-D3(BJ)": 10.24}, {"member": "e⁻ + Zn(NEt2)2 → Zn(NEt2)⁺ + NEt2 + 2 e⁻ (X = NEt2, diethylamido)", "note": "In ωB97M-V the form found of Zn(NEt2)⁺ lies 1.62 eV above Zn and NEt2⁺ (rearranged), so it's at best metastable, and a loose complex of those would be lower.", "ωB97M-V": 10.25, "PBE0-D3(BJ)": 9.95, "r²SCAN-D4": 9.91, "B2GP-PLYP-D3(BJ)": 10.26}, {"member": "e⁻ + Zn(OH)2 → Zn(OH)⁺ + OH + 2 e⁻ (X = OH, hydroxo)", "ωB97M-V": 12.84, "PBE0-D3(BJ)": 12.77, "r²SCAN-D4": 12.95, "B2GP-PLYP-D3(BJ)": 12.84, "CCSD(T)": 12.95}, {"member": "e⁻ + Zn(OMe)2 → Zn(OMe)⁺ + OCH3 + 2 e⁻ (X = OMe, methoxo)", "note": "In ωB97M-V the form found of Zn(OMe)⁺ lies 0.17 eV above Zn and OCH3⁺ (rearranged), so it's at best metastable, and a loose complex of those would be lower.", "ωB97M-V": 11.89, "PBE0-D3(BJ)": 11.72, "r²SCAN-D4": 11.8, "B2GP-PLYP-D3(BJ)": 11.9, "CCSD(T)": 12.05}, {"member": "e⁻ + Zn(OEt)2 → Zn(OEt)⁺ + OEt + 2 e⁻ (X = OEt, ethoxo)", "note": "In ωB97M-V the form found of Zn(OEt)⁺ lies 0.81 eV above Zn and OEt⁺ (rearranged), so it's at best metastable, and a loose complex of those would be lower. OEt keeps 1 imaginary mode, of up to 64i cm⁻¹, which pushing the atoms that way didn't remove.", "ωB97M-V": 11.66, "PBE0-D3(BJ)": 11.49, "r²SCAN-D4": 11.58, "B2GP-PLYP-D3(BJ)": 11.73}, {"member": "e⁻ + Zn(OiPr)2 → Zn(OiPr)⁺ + OiPr + 2 e⁻ (X = OiPr, isopropoxo)", "note": "In ωB97M-V the form found of Zn(OiPr)⁺ lies 1.31 eV above Zn and OiPr⁺ (rearranged), so it's at best metastable, and a loose complex of those would be lower.", "ωB97M-V": 11.71, "PBE0-D3(BJ)": 11.52, "r²SCAN-D4": 11.58, "B2GP-PLYP-D3(BJ)": 11.76}, {"member": "e⁻ + Zn(OtBu)2 → Zn(OtBu)⁺ + OtBu + 2 e⁻ (X = OtBu, tert-butoxo)", "note": "In ωB97M-V the form found of Zn(OtBu)⁺ lies 0.97 eV above Zn and OtBu⁺ (rearranged), so it's at best metastable, and a loose complex of those would be lower.", "ωB97M-V": 11.72, "PBE0-D3(BJ)": 11.5, "r²SCAN-D4": 11.55, "B2GP-PLYP-D3(BJ)": 11.76}, {"member": "e⁻ + Zn(OSiMe3)2 → Zn(OSiMe3)⁺ (rearranged) + OSiMe3 + 2 e⁻ (X = OSiMe3, trimethylsiloxo)", "note": "Zn(OSiMe3)⁺ has 1 stretched or broken C–Si bond (5.30 Å) and 1 new Zn–C contact at a bonding distance (1.91 Å). So this value isn't comparable with an intact ion's.", "ωB97M-V": 10.43, "PBE0-D3(BJ)": 10.36, "r²SCAN-D4": 10.38, "B2GP-PLYP-D3(BJ)": 10.56}, {"member": "e⁻ + Zn(SH)2 → Zn(SH)⁺ + SH + 2 e⁻ (X = SH, sulfanyl)", "ωB97M-V": 11.71, "PBE0-D3(BJ)": 11.71, "r²SCAN-D4": 11.86, "B2GP-PLYP-D3(BJ)": 11.64, "CCSD(T)": 11.77}, {"member": "e⁻ + Zn(SMe)2 → Zn(SMe)⁺ + SMe + 2 e⁻ (X = SMe, methanethiolato)", "ωB97M-V": 11.05, "PBE0-D3(BJ)": 10.99, "r²SCAN-D4": 11.11, "B2GP-PLYP-D3(BJ)": 11.0, "CCSD(T)": 11.14}, {"member": "e⁻ + Zn(O2CH)2 → Zn(O2CH)⁺ + O2CH + 2 e⁻ (X = O2CH, formato)", "ωB97M-V": 12.8, "PBE0-D3(BJ)": 12.61, "r²SCAN-D4": 12.61, "B2GP-PLYP-D3(BJ)": 12.9, "CCSD(T)": 13.03}, {"member": "e⁻ + Zn(OAc)2 → Zn(OAc)⁺ + OAc + 2 e⁻ (X = OAc, acetato)", "ωB97M-V": 12.46, "PBE0-D3(BJ)": 12.21, "r²SCAN-D4": 12.18, "B2GP-PLYP-D3(BJ)": 12.38}, {"member": "e⁻ + Zn(acac)2 → Zn(acac)⁺ + acac + 2 e⁻ (X = acac, acetylacetonato)", "ωB97M-V": 11.05, "PBE0-D3(BJ)": 11.01, "r²SCAN-D4": 11.12, "B2GP-PLYP-D3(BJ)": 11.19}, {"member": "e⁻ + Zn(Me-amd)2 → Zn(Me-amd)⁺ + Me-amd + 2 e⁻ (X = Me-amd, N,N'-dimethylacetamidinato)", "ωB97M-V": 10.24, "PBE0-D3(BJ)": 10.12, "r²SCAN-D4": 10.15, "B2GP-PLYP-D3(BJ)": 10.33}, {"member": "e⁻ + Zn(dmae)2 → Zn(dmae)⁺ + dmae + 2 e⁻ (X = dmae, 2-dimethylaminoethoxo)", "note": "In ωB97M-V the form found of Zn(dmae)⁺ lies 0.26 eV above Zn and dmae⁺ (rearranged), so it's at best metastable, and a loose complex of those would be lower.", "ωB97M-V": 10.82, "PBE0-D3(BJ)": 10.56, "r²SCAN-D4": 10.54, "B2GP-PLYP-D3(BJ)": 10.91}, {"member": "e⁻ + Zn(dmp)2 → Zn(dmp)⁺ + dmp + 2 e⁻ (X = dmp, 3-dimethylaminopropyl)", "ωB97M-V": 9.02, "PBE0-D3(BJ)": 8.84, "r²SCAN-D4": 8.82, "B2GP-PLYP-D3(BJ)": 8.91}], "agreement": {"margin": 0.05, "all methods": {"on_each_member's_sign": {"agree": 38, "disagree": 0}, "on_each_pair's_order": {"agree": 650, "disagree": 18, "too_close_to_tell": 35}}, "PBE0-D3(BJ) against ωB97M-V": {"on_each_member's_sign": {"agree": 38, "disagree": 0}, "on_each_pair's_order": {"agree": 665, "disagree": 1, "too_close_to_tell": 37}, "mean_difference": -0.128, "mean_absolute_difference_as_percent_of_the_mean_size": 1.3, "mean_absolute_difference_in_changes_between_members_as_percent_of_their_mean_size": 8.5}, "r²SCAN-D4 against ωB97M-V": {"on_each_member's_sign": {"agree": 38, "disagree": 0}, "on_each_pair's_order": {"agree": 658, "disagree": 12, "too_close_to_tell": 33}, "mean_difference": -0.0695, "mean_absolute_difference_as_percent_of_the_mean_size": 1.6, "mean_absolute_difference_in_changes_between_members_as_percent_of_their_mean_size": 14.3}, "B2GP-PLYP-D3(BJ) against ωB97M-V": {"on_each_member's_sign": {"agree": 38, "disagree": 0}, "on_each_pair's_order": {"agree": 675, "disagree": 1, "too_close_to_tell": 27}, "mean_difference": -0.00947, "mean_absolute_difference_as_percent_of_the_mean_size": 0.7, "mean_absolute_difference_in_changes_between_members_as_percent_of_their_mean_size": 6.9}, "CCSD(T) against ωB97M-V": {"on_each_member's_sign": {"agree": 18, "disagree": 0}, "on_each_pair's_order": {"agree": 147, "disagree": 0, "too_close_to_tell": 6}, "mean_difference": 0.105, "mean_absolute_difference_as_percent_of_the_mean_size": 0.9, "mean_absolute_difference_in_changes_between_members_as_percent_of_their_mean_size": 4.2}}}, {"quantity": "the threshold at 0 K of dissociative attachment, with the electron on what remains, in eV", "methods_and_checks": ["A threshold is the least energy that an electron has to bring for the parts at rest, with no barrier or resonance calculated, and a negative one means that the step gives out energy. Single points in PySCF, in a triple-zeta basis with diffuse functions (quadruple zeta for CCSD(T)), on ωB97X-D3(BJ) structures, with a shared spin–orbit shift and, unless the value is vertical, zero-point energy. A member may never have been made. Each ion has the lowest form that any start reached. Other isomers weren't searched for, and may lie lower. Thresholds of attachment aren't checked against measurements."], "members": [{"member": "e⁻ + ZnCp2 → ZnCp⁻ + Cp (X = Cp)", "ωB97M-V": 0.68, "PBE0-D3(BJ)": 0.66, "r²SCAN-D4": 0.66, "B2GP-PLYP-D3(BJ)": 0.69}, {"member": "e⁻ + Zn(MeCp)2 → Zn(MeCp)⁻ (rearranged) + MeCp (X = MeCp, methylcyclopentadienyl)", "note": "Zn(MeCp)⁻ has 2 stretched or broken Zn–C bonds (2.80 Å). So this value isn't comparable with an intact ion's.", "ωB97M-V": 0.7, "PBE0-D3(BJ)": 0.66, "r²SCAN-D4": 0.63, "B2GP-PLYP-D3(BJ)": 0.7}, {"member": "e⁻ + Zn(EtCp)2 → Zn(EtCp)⁻ (as loosely held pieces) + EtCp (X = EtCp, ethylcyclopentadienyl)", "note": "Zn(EtCp)⁻ has 5 stretched or broken Zn–C bonds (2.77, 2.78 Å). Without the long bonds, its pieces are Zn (Hirshfeld charge -0.18) and C7H9 (Hirshfeld charge -0.82). So this value isn't comparable with an intact ion's.", "ωB97M-V": 0.73, "PBE0-D3(BJ)": 0.67, "r²SCAN-D4": 0.64, "B2GP-PLYP-D3(BJ)": 0.73}, {"member": "e⁻ + Zn(allyl)2 → Zn(allyl)⁻ + allyl (X = allyl, allyl)", "ωB97M-V": 1.17, "PBE0-D3(BJ)": 1.06, "r²SCAN-D4": 0.93, "B2GP-PLYP-D3(BJ)": 1.17, "CCSD(T)": 1.3}, {"member": "e⁻ + ZnH2 → ZnH⁻ + H (X = H)", "ωB97M-V": 2.56, "PBE0-D3(BJ)": 2.44, "r²SCAN-D4": 2.54, "B2GP-PLYP-D3(BJ)": 2.53, "CCSD(T)": 2.53}, {"member": "e⁻ + ZnMe2 → ZnMe⁻ + CH3 (X = Me)", "ωB97M-V": 2.37, "PBE0-D3(BJ)": 2.3, "r²SCAN-D4": 2.21, "B2GP-PLYP-D3(BJ)": 2.31, "CCSD(T)": 2.38}, {"member": "e⁻ + ZnEt2 → ZnEt⁻ + C2H5 (X = Et)", "ωB97M-V": 2.03, "PBE0-D3(BJ)": 1.95, "r²SCAN-D4": 1.87, "B2GP-PLYP-D3(BJ)": 2.0, "CCSD(T)": 2.1}, {"member": "e⁻ + Zn(iPr)2 → Zn(iPr)⁻ + iPr (X = iPr, isopropyl)", "ωB97M-V": 1.72, "PBE0-D3(BJ)": 1.63, "r²SCAN-D4": 1.55, "B2GP-PLYP-D3(BJ)": 1.72, "CCSD(T)": 1.85}, {"member": "e⁻ + Zn(tBu)2 → Zn(tBu)⁻ + tBu (X = tBu, tert-butyl)", "ωB97M-V": 1.5, "PBE0-D3(BJ)": 1.37, "r²SCAN-D4": 1.3, "B2GP-PLYP-D3(BJ)": 1.53}, {"member": "e⁻ + Zn(CF3)2 → Zn(CF3)⁻ + CF3 (X = CF3, trifluoromethyl)", "ωB97M-V": 1.32, "PBE0-D3(BJ)": 1.21, "r²SCAN-D4": 1.19, "B2GP-PLYP-D3(BJ)": 1.23}, {"member": "e⁻ + ZnPh2 → ZnPh⁻ + Ph (X = Ph)", "ωB97M-V": 2.4, "PBE0-D3(BJ)": 2.32, "r²SCAN-D4": 2.24, "B2GP-PLYP-D3(BJ)": 2.48}, {"member": "e⁻ + Zn(SiH3)2 → Zn(SiH3)⁻ + SiH3 (X = SiH3, silyl)", "ωB97M-V": 1.58, "PBE0-D3(BJ)": 1.5, "r²SCAN-D4": 1.48, "B2GP-PLYP-D3(BJ)": 1.57, "CCSD(T)": 1.57}, {"member": "e⁻ + Zn(SiMe3)2 → Zn(SiMe3)⁻ + SiMe3 (X = SiMe3, trimethylsilyl)", "ωB97M-V": 1.92, "PBE0-D3(BJ)": 1.81, "r²SCAN-D4": 1.78, "B2GP-PLYP-D3(BJ)": 1.88}, {"member": "e⁻ + ZnF2 → ZnF⁻ + F (X = F)", "ωB97M-V": 3.15, "PBE0-D3(BJ)": 3.08, "r²SCAN-D4": 3.2, "B2GP-PLYP-D3(BJ)": 3.18, "CCSD(T)": 3.3}, {"member": "e⁻ + ZnCl2 → ZnCl⁻ + Cl (X = Cl)", "ωB97M-V": 2.25, "PBE0-D3(BJ)": 2.26, "r²SCAN-D4": 2.32, "B2GP-PLYP-D3(BJ)": 2.21, "CCSD(T)": 2.32}, {"member": "e⁻ + ZnBr2 → ZnBr⁻ + Br (X = Br)", "ωB97M-V": 1.54, "PBE0-D3(BJ)": 1.65, "r²SCAN-D4": 1.71, "B2GP-PLYP-D3(BJ)": 1.59, "CCSD(T)": 1.67}, {"member": "e⁻ + ZnI2 → ZnI⁻ + I (X = I)", "ωB97M-V": 0.79, "PBE0-D3(BJ)": 0.94, "r²SCAN-D4": 0.96, "B2GP-PLYP-D3(BJ)": 0.88, "CCSD(T)": 0.9}, {"member": "e⁻ + Zn(NCO)2 → Zn(NCO)⁻ + NCO (X = NCO, isocyanato)", "ωB97M-V": 2.13, "PBE0-D3(BJ)": 2.16, "r²SCAN-D4": 2.11, "B2GP-PLYP-D3(BJ)": 2.28, "CCSD(T)": 2.31}, {"member": "e⁻ + Zn(NH2)2 → Zn(NH2)⁻ + NH2 (X = NH2, amido)", "ωB97M-V": 2.44, "PBE0-D3(BJ)": 2.36, "r²SCAN-D4": 2.32, "B2GP-PLYP-D3(BJ)": 2.43, "CCSD(T)": 2.53}, {"member": "e⁻ + Zn(NHMe)2 → Zn(NHMe)⁻ + NHMe (X = NHMe, methylamido)", "ωB97M-V": 2.0, "PBE0-D3(BJ)": 1.92, "r²SCAN-D4": 1.84, "B2GP-PLYP-D3(BJ)": 2.05, "CCSD(T)": 2.17}, {"member": "e⁻ + Zn(NHtBu)2 → Zn(NHtBu)⁻ + NHtBu (X = NHtBu, tert-butylamido)", "ωB97M-V": 2.13, "PBE0-D3(BJ)": 2.05, "r²SCAN-D4": 1.98, "B2GP-PLYP-D3(BJ)": 2.19}, {"member": "e⁻ + Zn(NMe2)2 → Zn(NMe2)⁻ + NMe2 (X = NMe2, dimethylamido)", "ωB97M-V": 1.55, "PBE0-D3(BJ)": 1.46, "r²SCAN-D4": 1.38, "B2GP-PLYP-D3(BJ)": 1.63}, {"member": "e⁻ + Zn(NEtMe)2 → Zn(NEtMe)⁻ + NEtMe (X = NEtMe, ethylmethylamido)", "ωB97M-V": 1.67, "PBE0-D3(BJ)": 1.6, "r²SCAN-D4": 1.52, "B2GP-PLYP-D3(BJ)": 1.76}, {"member": "e⁻ + Zn(NEt2)2 → Zn(NEt2)⁻ + NEt2 (X = NEt2, diethylamido)", "ωB97M-V": 1.81, "PBE0-D3(BJ)": 1.73, "r²SCAN-D4": 1.67, "B2GP-PLYP-D3(BJ)": 1.89}, {"member": "e⁻ + Zn(OH)2 → Zn(OH)⁻ + OH (X = OH, hydroxo)", "ωB97M-V": 2.63, "PBE0-D3(BJ)": 2.57, "r²SCAN-D4": 2.62, "B2GP-PLYP-D3(BJ)": 2.68, "CCSD(T)": 2.78}, {"member": "e⁻ + Zn(OMe)2 → Zn(OMe)⁻ + OCH3 (X = OMe, methoxo)", "ωB97M-V": 1.78, "PBE0-D3(BJ)": 1.7, "r²SCAN-D4": 1.7, "B2GP-PLYP-D3(BJ)": 1.92, "CCSD(T)": 2.02}, {"member": "e⁻ + Zn(OEt)2 → Zn(OEt)⁻ + OEt (X = OEt, ethoxo)", "note": "OEt keeps 1 imaginary mode, of up to 64i cm⁻¹, which pushing the atoms that way didn't remove.", "ωB97M-V": 1.8, "PBE0-D3(BJ)": 1.71, "r²SCAN-D4": 1.74, "B2GP-PLYP-D3(BJ)": 1.92}, {"member": "e⁻ + Zn(OiPr)2 → Zn(OiPr)⁻ + OiPr (X = OiPr, isopropoxo)", "ωB97M-V": 1.92, "PBE0-D3(BJ)": 1.84, "r²SCAN-D4": 1.86, "B2GP-PLYP-D3(BJ)": 2.04}, {"member": "e⁻ + Zn(OtBu)2 → Zn(OtBu)⁻ + OtBu (X = OtBu, tert-butoxo)", "ωB97M-V": 1.99, "PBE0-D3(BJ)": 1.91, "r²SCAN-D4": 1.93, "B2GP-PLYP-D3(BJ)": 2.13}, {"member": "e⁻ + Zn(OSiMe3)2 → Zn(OSiMe3)⁻ + OSiMe3 (X = OSiMe3, trimethylsiloxo)", "ωB97M-V": 2.45, "PBE0-D3(BJ)": 2.4, "r²SCAN-D4": 2.38, "B2GP-PLYP-D3(BJ)": 2.62}, {"member": "e⁻ + Zn(SH)2 → Zn(SH)⁻ + SH (X = SH, sulfanyl)", "ωB97M-V": 1.83, "PBE0-D3(BJ)": 1.85, "r²SCAN-D4": 1.87, "B2GP-PLYP-D3(BJ)": 1.81, "CCSD(T)": 1.87}, {"member": "e⁻ + Zn(SMe)2 → Zn(SMe)⁻ + SMe (X = SMe, methanethiolato)", "ωB97M-V": 1.61, "PBE0-D3(BJ)": 1.62, "r²SCAN-D4": 1.65, "B2GP-PLYP-D3(BJ)": 1.62, "CCSD(T)": 1.67}, {"member": "e⁻ + Zn(O2CH)2 → Zn(O2CH)⁻ (rearranged) + O2CH (X = O2CH, formato)", "note": "Zn(O2CH)⁻ has 1 stretched or broken Zn–O bond (3.23 Å). So this value isn't comparable with an intact ion's.", "ωB97M-V": 2.58, "PBE0-D3(BJ)": 2.39, "r²SCAN-D4": 2.34, "B2GP-PLYP-D3(BJ)": 2.67, "CCSD(T)": 2.91}, {"member": "e⁻ + Zn(OAc)2 → Zn(OAc)⁻ (rearranged) + OAc (X = OAc, acetato)", "note": "Zn(OAc)⁻ has 1 stretched or broken Zn–O bond (3.13 Å). So this value isn't comparable with an intact ion's.", "ωB97M-V": 2.71, "PBE0-D3(BJ)": 2.48, "r²SCAN-D4": 2.41, "B2GP-PLYP-D3(BJ)": 2.62}, {"member": "e⁻ + Zn(acac)2 → Zn(acac)⁻ + acac (X = acac, acetylacetonato)", "ωB97M-V": 2.9, "PBE0-D3(BJ)": 2.88, "r²SCAN-D4": 2.95, "B2GP-PLYP-D3(BJ)": 3.08}, {"member": "e⁻ + Zn(Me-amd)2 → Zn(Me-amd)⁻ (rearranged) + Me-amd (X = Me-amd, N,N'-dimethylacetamidinato)", "note": "Zn(Me-amd)⁻ has 1 stretched or broken Zn–N bond (4.43 Å). So this value isn't comparable with an intact ion's.", "ωB97M-V": 2.34, "PBE0-D3(BJ)": 2.29, "r²SCAN-D4": 2.21, "B2GP-PLYP-D3(BJ)": 2.49}, {"member": "e⁻ + Zn(dmae)2 → Zn(dmae)⁻ (rearranged) + dmae (X = dmae, 2-dimethylaminoethoxo)", "note": "Zn(dmae)⁻ has 1 stretched or broken Zn–N bond (4.97 Å). So this value isn't comparable with an intact ion's.", "ωB97M-V": 2.99, "PBE0-D3(BJ)": 2.79, "r²SCAN-D4": 2.7, "B2GP-PLYP-D3(BJ)": 3.21}, {"member": "e⁻ + Zn(dmp)2 → Zn(dmp)⁻ (rearranged) + dmp (X = dmp, 3-dimethylaminopropyl)", "note": "Zn(dmp)⁻ has 1 stretched or broken Zn–N bond (4.83 Å). So this value isn't comparable with an intact ion's.", "ωB97M-V": 2.85, "PBE0-D3(BJ)": 2.71, "r²SCAN-D4": 2.66, "B2GP-PLYP-D3(BJ)": 2.86}], "agreement": {"margin": 0.05, "all methods": {"on_each_member's_sign": {"agree": 38, "disagree": 0}, "on_each_pair's_order": {"agree": 624, "disagree": 21, "too_close_to_tell": 58}}, "PBE0-D3(BJ) against ωB97M-V": {"on_each_member's_sign": {"agree": 38, "disagree": 0}, "on_each_pair's_order": {"agree": 657, "disagree": 2, "too_close_to_tell": 44}, "mean_difference": -0.0682, "mean_absolute_difference_as_percent_of_the_mean_size": 4.4, "mean_absolute_difference_in_changes_between_members_as_percent_of_their_mean_size": 10.2}, "r²SCAN-D4 against ωB97M-V": {"on_each_member's_sign": {"agree": 38, "disagree": 0}, "on_each_pair's_order": {"agree": 640, "disagree": 12, "too_close_to_tell": 51}, "mean_difference": -0.0913, "mean_absolute_difference_as_percent_of_the_mean_size": 6.2, "mean_absolute_difference_in_changes_between_members_as_percent_of_their_mean_size": 17.1}, "B2GP-PLYP-D3(BJ) against ωB97M-V": {"on_each_member's_sign": {"agree": 38, "disagree": 0}, "on_each_pair's_order": {"agree": 652, "disagree": 4, "too_close_to_tell": 47}, "mean_difference": 0.0468, "mean_absolute_difference_as_percent_of_the_mean_size": 3.5, "mean_absolute_difference_in_changes_between_members_as_percent_of_their_mean_size": 12.1}, "CCSD(T) against ωB97M-V": {"on_each_member's_sign": {"agree": 18, "disagree": 0}, "on_each_pair's_order": {"agree": 143, "disagree": 0, "too_close_to_tell": 10}, "mean_difference": 0.112, "mean_absolute_difference_as_percent_of_the_mean_size": 5.8, "mean_absolute_difference_in_changes_between_members_as_percent_of_their_mean_size": 15.1}}}]}